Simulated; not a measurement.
{"formula": "Rb2CaF4", "space_group": "I4/mmm", "property": "refractive index and optical absorption", "method": {"name": "r²SCAN by independent particles, moved to HSE06's gap, without excitons, local fields, phonons or spin–orbit coupling", "program": "dft", "known_error": "In our tests on 54 crystals with direct gaps over 1.2 eV, it missed the refractive index measured below the gap by 3% on average, while Abbe numbers were about a quarter too high, and absorption near the edge was often only half the measured."}, "notes": ["The onsets rest on HSE06's gap, which is too narrow in such halides, and leave out excitons, which lower a real edge and so take back part of that error. In our tests on five, that gap lay from 1.5 eV under the measured edge of absorption to 0.3 above it.", "The remaining notes are on the crystal's structure and ground state.", "The gap of a halide in r²SCAN is typically 25 to 35% too narrow, by our tests."], "values": {"refractive_index_at_long_wavelengths": 1.42, "electronic_permittivity": 2.02, "refractive_index_at_589_nm": 1.43, "birefringence_at_long_wavelengths": 0.004, "birefringence_at_589_nm": 0.004, "abbe_number": 97, "onset_of_direct_absorption_at_1_per_μm_eV": 8.14, "onset_above_band_gap_eV": 0.07, "onset_of_direct_absorption_at_10_per_μm_eV": 9.01, "direct_absorption_at_589_nm_per_μm": 0, "efficiency_of_an_ideal_solar_cell_0.5_μm_thick_by_direct_absorption_percent": 0.0}, "structure": {"cell": {"a": 4.418, "c": 14.05}, "sites": [["Rb", "4e", 0, 0, 0.3528], ["Ca", "2a", 0, 0, 0], ["F", "4c", 0, 0.5, 0], ["F", "4e", 0, 0, 0.1595]], "relaxed_in": "r²SCAN", "starting_structure": "a calculated one, made by putting other elements into a structure from the Materials Project or the Crystallography Open Database and relaxing it with the learned potential PET-OMat"}, "ground_state": {"method": "r²SCAN", "program": "dft", "energy_above_hull_meV_per_atom": 6, "magnetic_order": "none"}, "notes_on_the_results": {"notes": ["Every transition is moved up by 1.28 eV, which makes the least direct gap 8.08 eV, as in HSE06. That is also its band gap, to within 0.02 eV.", "The transition across r²SCAN's least direct gap, at Γ, is allowed: its Kane energy 2|p|²/m is 1.13 eV, as a mean over polarisations (0.00 across c and 3.4 along c). Another strong transition lies only 0.06 eV higher, and isn't counted.", "The polarisations' onsets lie close together: their spread, from where one reaches 1 per μm to where all do, is 0.06 eV.", "Up to 15 eV, the mean ε₂, smoothed by 0.1 eV, has peaks of 0.99 at 10.8 eV, 2.5 at 12.2 eV and 1.4 at 14.3 eV."]}, "run_times": {"this_property": ["HSE06 single point with band energies (7 atoms, 75 k-points, bands at 4 k-points): 9 s on 16 vCPUs (Intel Xeon 6975P-C).", "r²SCAN single point with independent-particle optics (7 atoms, 147 k-points, 65 bands, k·p interpolation between the k-points): 20 s on 4 vCPUs (Intel Xeon).", "r²SCAN single point with independent-particle optics (7 atoms, 147 k-points, 1 k-point for the optics, 25 empty bands): 7 s on 4 vCPUs (Intel Xeon).", "Together these used 4.2 vCPU-minutes."]}}